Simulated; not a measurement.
{"formula": "TiV3O8", "space_group": "Cm", "property": "surface energy and work function", "of": {"face": "(0 1 0)", "termination": "TiV3O8, with TiV3O8 at 1.85 Å beneath it as cut"}, "method": {"name": "r²SCAN on a slab", "program": "dft", "known_error": "In our r²SCAN tests on four faces of Fe and Ni, work functions were 0.25 to 1.0 eV too low, and Fe's mean surface energy matched measurement; other magnets' are untested."}, "notes": ["The slab was started in the crystal's magnetic order, and no other was tried at the face.", "The surface stress is rough: in our test on one face of a metal, it went from 0.8 to 1.9 N/m with the mesh and the thickness.", "The moments are sizes, for each element's outermost atoms, however deep those lie. Each is within a sphere whose radius is about 0.4 of its atom's shortest bond, so a change in that bond at the face changes the value by that alone.", "The cut breaks 8.1 V–O (1.88 to 1.93 Å) and 2.7 Ti–O (1.93 Å) bonds per nm², for the two new faces together.", "In r²SCAN+U (U = 1.4 eV on Ti and 1 eV on V) the crystal has a gap of 0.35 eV. Here it's relaxed and cut without the U, which our slabs keep only for closed shells, or for magnets with a clear gap. The slab's d or f electrons may still have settled in other orbitals than the crystal's, which isn't checked directly.", "The slab's atoms weren't shaken in DFT, so any distortion that orders the orbitals at the face may have been missed. In our tests with a U on six faces whose ions have a choice of orbitals, shaking lowered two surface energies, by 12 and 23%.", "The slab is bare and stoichiometric. A learned potential (PET-OMat) chose its cut and starting positions, from which r²SCAN relaxed it, with its middle held. A reconstruction may have been missed, and no other thickness was tried.", "The remaining notes are on the crystal's structure and ground state.", "Without a U, r²SCAN can turn an insulating oxide or halide with moments into a metal.", "r²SCAN can give a metal moments that are too large, or that the real one lacks, and can choose the wrong order."], "caution": "Some of these results are doubtful; see the notes after them.", "structure": {"cell": {"a": 12.007, "b": 3.697, "c": 6.444, "beta": 106.81}, "sites": [["Ti", "2a", 0, 0, 0], ["V", "2a", 0.0946, 0, 0.5764], ["V", "2a", 0.2953, 0, 0.9794], ["V", "2a", 0.392, 0, 0.5575], ["O", "2a", 0.0602, 0, 0.2848], ["O", "2a", 0.1365, 0, 0.9138], ["O", "2a", 0.2493, 0, 0.6464], ["O", "2a", 0.3339, 0, 0.2908], ["O", "2a", 0.4584, 0, 0.9361], ["O", "2a", 0.5581, 0, 0.5778], ["O", "2a", 0.8262, 0, 0.9839], ["O", "2a", 0.9328, 0, 0.6296]], "relaxed_in": "r²SCAN", "starting_structure": "a calculated one from the Alexandria database", "slab": {"atoms": 144, "thickness_A": 11.1, "surface_cell": {"a": 12.01, "b": 12.89, "gamma": 73.2}}}, "values": {"surface_energy_J_per_m2": 0.88, "work_function_eV": 5.0, "tensile_surface_stress_averaged_over_directions_N_per_m": 2.0, "outer_atoms_move_out_from_slab_middle_A": {"V": {"least": -0.13, "greatest": -0.03}, "O": {"least": -0.04, "greatest": 0.43}, "Ti": -0.03}, "moment_within_spheres_of_topmost_atoms_μB": {"V": {"least": 0.17, "greatest": 0.82}}, "their_moment_within_spheres_in_the_crystal_μB": {"V": 0.79}}, "ground_state": {"method": "r²SCAN", "program": "dft", "energy_above_hull_meV_per_atom": 19, "magnetic_order": "ferromagnetic"}, "notes_on_the_results": {"notes": ["Another cut of this face, which the learned potential puts about as low or lower, wasn't calculated to the end or failed a check.", "The remaining notes are on the crystal's structure and ground state.", "The crystal's relaxation began in space group Cc with 24 atoms in the primitive cell, and ended within 0.03 Å of the higher symmetry of space group Cm."]}, "run_times": {"this_property": ["The learned potential PET-OMat, first guess at the structure, which DFT may not use (24 atoms): 17 s on 4 vCPUs (Intel Xeon).", "The learned potential PET-OMat, screening and relaxations of candidate slabs, 5 runs: from 9 s (at most 96 atoms) to 6.1 min (at most 96 atoms, 12 faces) on 16 vCPUs, summing to 17 min.", "r²SCAN relaxation in a fixed cell, 4 runs (spin-polarised, cell with vacuum): from 3.0 min (48 atoms, 30 k-points, 9 steps) to 24 min (144 atoms, 9 k-points, 18 steps) on 16 vCPUs, summing to 47 min.", "r²SCAN single point, 5 runs (spin-polarised): from 2.7 min (24 atoms, 825 k-points) to 4.5 min (24 atoms, 900 k-points) on 16 vCPUs, summing to 16 min.", "r²SCAN single point, 2 runs (144 atoms, 25 k-points, spin-polarised, cell with vacuum): 5.2 to 7.5 min each on 32 vCPUs (AMD EPYC).", "Together these used 28 vCPU-hours.", "These runs were for 4 cuts of its faces together."]}}